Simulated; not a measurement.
{"formula": "CuBO2", "space_group": "I-42d", "property": "band gap under pressure", "method": {"name": "r²SCAN, from cells of slightly less and more volume with the shape and atoms relaxed, at 0 K", "program": "dft", "known_error": "In our tests of r²SCAN on nine mostly stiff crystals without moments, the gap's dE/d ln V was on average 1.0 eV from the measured one and its dE/dP 7 meV per GPa, though a soft crystal's error per GPa can be many times that."}, "notes": ["The remaining notes are on the crystal's structure and ground state.", "r²SCAN binds monovalent Cu in oxides too weakly against divalent Cu and the metal, by about 0.1 eV for each Cu atom in our test against measurement. So it makes Cu₂O unstable against CuO and Cu, though the real one is stable.", "r²SCAN puts Cu's and Ag's filled d levels too high, so such a compound's gap is typically 0.8 to 1.5 eV too narrow, and can close."], "values": {"gap_slope_with_pressure_meV_per_GPa": 18.8, "gap_slope_with_log_volume_eV": -4.25, "least_direct_gap_slope_with_log_volume_eV": -4.61, "hydrostatic_bulk_modulus_GPa": 226}, "structure": {"cell": {"a": 4.326, "c": 6.856}, "sites": [["Cu", "4a", 0, 0, 0], ["B", "4b", 0, 0, 0.5], ["O", "8d", 0.3694, 0.25, 0.125]], "relaxed_in": "r²SCAN", "starting_structure": "a guess, made by putting other elements into a known structure and scaling its cell"}, "ground_state": {"method": "r²SCAN", "program": "dft", "energy_above_hull_meV_per_atom": 232, "band_gap_eV": 1.13, "magnetic_order": "none"}, "notes_on_the_results": {"notes": ["With 2% less and more volume (steps of 0.02 in ln V), and the shape and atoms relaxed, the pressure changes by +4.72 and −4.33 GPa, which is a bulk modulus of 226 GPa. Each 1% of volume changes a by 0.33% and c by 0.35%.", "The r²SCAN gap changes by +87 meV when squeezed and by −83 meV when stretched, so dE/d ln V is −4.25 eV and dE/dP is 18.8 meV per GPa.", "The least direct gap changes by +94 meV when squeezed and by −90 meV when stretched, so its dE/d ln V is −4.61 eV and its dE/dP is 20.4 meV per GPa."]}, "run_times": {"this_property": ["r²SCAN relaxation in a fixed cell, 5 runs (8 atoms, 600 k-points): from 8 s (1 step) to 18 s (3 steps) on 4 vCPUs (AMD EPYC), summing to 56 s.", "r²SCAN single point with band energies, 3 runs (8 atoms, bands at 61 k-points): from 6 s to 7 s (both of those: 128 k-points) on 4 vCPUs (AMD EPYC), summing to 20 s.", "Together these used 5.1 vCPU-minutes."]}}